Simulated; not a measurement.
{"property": "core-level binding energies and their shifts (XPS)", "surface": "Ru(0001), with a full layer of H in fcc hollows", "species": "Hf(NEtMe)4 (tetrakis(ethylmethylamido)hafnium), after a reaction on the surface. It has become C12H33HfN4 (with H from the slab, with no bond to the surface). Within the slab 3 Ru–H bonds opened.", "structure_from": "r²SCAN+rVV10 in our DFT code relaxed it, after a search with a learned potential. That search was for the whole adsorbate and met this product on the way, so other products may lie lower, and the barrier to it wasn't calculated. In that functional it lies at -1.58 eV from the clean slab and the free adsorbate.", "series": ["Core levels of the products of the adsorption of compounds of Hf on Ru(0001), with a full layer of H in fcc hollows, changing the ligands", "Core levels of the products of the adsorption of Hf(NEtMe)4 on Ru(0001), changing how the surface is ended"], "slab": "The slab was cut from the bulk crystal, with 4 atomic layers. The lowest 2 are held at the bulk's places. Its pattern was then repeated in a wider cell. Here its cell has 100 Ru, 57 H, Hf, 12 C and 4 N in all, on 1.57 nm², which makes 0.63 of the added species per nm².", "definition": "A binding energy is the energy that takes one electron out of that atom's core shell, with the other electrons relaxed and the nuclei held, as in the main line of an X-ray photoelectron spectrum (XPS). It counts from the Fermi level. For a shift from a gas, the clean face's work function is added. A shift is this line less the other, so that a positive one is a higher binding energy. Its initial-state part is the change in the depth of the shell's Kohn–Sham level without a hole, and its final-state part is the rest, which is negative where the hole is better screened. Satellites, multiplets and vibrations are left out.", "method": "Plane-wave PAW DFT in VASP 6.6.1, in r²SCAN, RPBE and PBEsol, all on that one structure, with a cutoff of 450 eV, real-space projectors, Gaussian smearing of 0.15 eV, a shifted 3×3 mesh, and the Coulomb kernel cut off across the vacuum. The PAW files are Ru, H, Hf_sv_GW, C and N_GW. Each energy is the difference of two self-consistent total energies, with and without the hole (ΔSCF). The hole is spherical and has no spin, and the rest of the core is frozen. The runs have no spin. The electron goes to the Fermi level. Our own classical correction, for a charge and its mirror image with the calculated dipole, takes out the repulsion of the hole's periodic images. Charges are Bader's, from critic2, and count the hole's own. They're only a rough guide to a shift, since a hole makes its atom's basin swell, and the border between two atoms of one element moves easily. So a species' gain of Bader electrons overstates what the hole draws from the slab, most of all where its atom is bonded to the surface. A bond here is a distance within about 0.4 Å of the sum of two covalent radii.", "scale": "The calculation gives only differences, so each functional is made to match one measured line of each element, which no shift depends on: Hf 4f7/2 at 14.2 eV from the Fermi level in hafnium (as given by the X-Ray Data Booklet); N 1s at 405.52 eV in NH3 gas (as given by Jana and Herbert, 2023); C 1s at 290.84 eV in CH4 gas (as given by Wang and Chong, 2025); Ru 3d5/2 at 280 eV from the Fermi level in ruthenium (as given by the X-Ray Data Booklet).", "known_errors": "Our lab check was on faces of metals, clean and with atoms or small molecules. r²SCAN missed 19 measured shifts of the substrate's own top atoms by 0.07 eV on average, or 20% of their mean size (RPBE by 0.06 eV and PBEsol by 0.06 eV), and by 0.1 at most, and had the right sign in 15 of the 15 of 0.2 eV or more. It missed 34 binding energies by 0.20 eV on average, or 0.05% (RPBE by 0.26 eV and PBEsol by 0.27 eV), and by 0.7 at most. In a change of those from one species or surface to another it missed by 0.29 eV, or 23% of the changes' mean size. That met our own marks. It had no case like this one, with such a species on this sort of substrate, so these values' errors may be larger. A transition metal's own line in a compound is less sure: r²SCAN missed 6 measured shifts of Ti, Cr, Fe and Co between gases by 0.45 eV on average, or 18% (HSE06 by 0.30 eV). The scale of Hf is set in a metallic crystal, and carries over to other materials less well. On such scales r²SCAN's binding energies of gases were off from measurements by -0.1 to +0.1 eV for Sn, -1.2 to -0.3 eV for Ti, -1.1 to -0.3 eV for Cr, +0.3 to +0.4 eV for Fe and +0.2 to +0.9 eV for Co (at most 0.3%), and no other element was tested. A distance between such a line and another element's has that error too, and shifts between like compounds should be surer. On the molecules by which we chose the PAW files, r²SCAN's shifts differed on average from those of all-electron PySCF, whose whole core relaxes, by 0.04 eV for Hf (2%; 3 molecules; 0.25 eV in the final-state part alone), 0.04 eV for N (1%; 8 molecules; 0.02 eV in the final-state part alone), 0.05 eV for C (1%; 10 molecules; 0.03 eV in the final-state part alone) and 0.34 eV for Ru (5%; 3 molecules; 0.07 eV in the final-state part alone). In tests on Al, Cu or Ru, a line moved by 0.02 eV on average and 0.07 at most with the holes twice as far apart, at the same coverage (6 holes, in PBEsol); by 0.01 eV on average and 0.02 at most with a finer k-mesh (6 holes, in PBEsol); by 0.04 eV on average and 0.14 at most with a cutoff of 600 eV and exact projectors (6 holes, in r²SCAN). At the top of a tall species the holes' distance moved one by 0.11 eV. No thicker slab of a metal was tested. No shift of a surface species from a free molecule was checked against measurements, and such a one also has the error of the face's vacuum level. The lines are for this coverage, and include the field of the species in the other cells. In three PBEsol tests outside metals, a quarter of the coverage moved a line by 0.14 to 0.37 eV, or 14 to 27% of the species' change to the vacuum level. A line also depends on its structure: bonds 0.02 Å shorter moved one molecule's Hf 4f by 0.22 eV.", "substrate": {"about": "Its own lines are of a hole in a supercell of 96 atoms of the bulk crystal, at the slab's calculated lattice. The scales' crystals have lattices of their own, so even a pure metal's line can differ a little from the one that sets its scale.", "binding_energy_eV": {"Ru 3d5/2": {"r²SCAN": 279.99, "RPBE": 280.0, "PBEsol": 279.99}}, "clean_face's_work_function_eV": {"r²SCAN": 5.0, "RPBE": 4.84, "PBEsol": 5.03}, "work_function_with_the_species_in_r²SCAN_eV": 3.07}, "lines": [{"line": "Hf 4f7/2", "atom": "Hf1", "which_is": "Hf in C12H33HfN4 (which has no bond to the surface), bonded to 4 N", "atoms_like_it_with_itself": 1, "bond_lengths_ang": {"N": [1.99, 2.0, 2.01, 2.34]}, "height_over_the_clean_face's_outermost_heavy_atom_ang": 4.7, "doubt": "The hole draws much of an electron from the slab, although its species has no bond to the surface. That state may be weak in a spectrum, whose main line would then lie higher.", "binding_energy_eV": {"r²SCAN": 16.25, "RPBE": 16.11, "PBEsol": 15.91}, "shifts": [{"from": "free Hf(NEtMe)4's Hf bonded to 4 N", "eV": {"r²SCAN": 1.11, "RPBE": 1.01, "PBEsol": 1.08}, "initial-state_part_in_r²SCAN_eV": 2.58, "final-state_part_in_r²SCAN_eV": -1.47}], "in_r²SCAN": {"bader_charge_without_and_with_the_hole_e": [2.29, 2.13], "species'_gain_of_bader_electrons_with_the_hole": 0.71, "correction_for_the_hole's_images_already_included_eV": -0.04}}, {"line": "N 1s", "atom": "N2", "which_is": "N in C12H33HfN4 (which has no bond to the surface), bonded to H, 2 C and Hf", "atoms_like_it_with_itself": 1, "bond_lengths_ang": {"H": [1.04], "C": [1.49, 1.5], "Hf": [2.34]}, "height_over_the_clean_face's_outermost_heavy_atom_ang": 3.5, "doubt": "With a hole in every cell the work function is under 2 eV, so the species probably draws too many electrons. In one such test, putting the holes twice as far apart cut those by 30%, and the line by 0.11 eV.", "binding_energy_eV": {"r²SCAN": 400.53, "RPBE": 400.54, "PBEsol": 400.49}, "shifts": [{"from": "free Hf(NEtMe)4's N bonded to 2 C and Hf", "eV": {"r²SCAN": 2.78, "RPBE": 2.69, "PBEsol": 2.58}, "initial-state_part_in_r²SCAN_eV": 4.01, "final-state_part_in_r²SCAN_eV": -1.23}], "in_r²SCAN": {"bader_charge_without_and_with_the_hole_e": [-1.23, -1.24], "species'_gain_of_bader_electrons_with_the_hole": 0.38, "correction_for_the_hole's_images_already_included_eV": -0.08}}, {"line": "C 1s", "atom": "C3", "which_is": "C in C12H33HfN4 (which has no bond to the surface), bonded to 3 H and N", "atoms_like_it_with_itself": 1, "bond_lengths_ang": {"H": [1.09, 1.1, 1.1], "N": [1.46]}, "height_over_the_clean_face's_outermost_heavy_atom_ang": 4.1, "doubt": "With a hole in every cell the work function is under 2 eV, so the species probably draws too many electrons. In one such test, putting the holes twice as far apart cut those by 30%, and the line by 0.11 eV.", "binding_energy_eV": {"r²SCAN": 285.86, "RPBE": 285.9, "PBEsol": 285.77}, "shifts": [{"from": "free Hf(NEtMe)4's C bonded to 3 H and N (the mean of 4 such atoms, at 290.79 eV in r²SCAN, which lie from 290.73 to 290.92)", "eV": {"r²SCAN": 0.08, "RPBE": 0.04, "PBEsol": 0.04}, "initial-state_part_in_r²SCAN_eV": 1.34, "final-state_part_in_r²SCAN_eV": -1.26}], "in_r²SCAN": {"bader_charge_without_and_with_the_hole_e": [0.35, -0.76], "species'_gain_of_bader_electrons_with_the_hole": 0.26, "correction_for_the_hole's_images_already_included_eV": -0.14}}, {"line": "C 1s", "atom": "C4", "which_is": "C in C12H33HfN4 (which has no bond to the surface), bonded to 3 H and N", "atoms_like_it_with_itself": 3, "bond_lengths_ang": {"H": [1.09, 1.1, 1.1], "N": [1.45]}, "height_over_the_clean_face's_outermost_heavy_atom_ang": 7.3, "doubt": "With a hole in every cell the work function is under 2 eV, so the species probably draws too many electrons. In one such test, putting the holes twice as far apart cut those by 30%, and the line by 0.11 eV. The hole draws much of an electron from the slab, although its species has no bond to the surface. That state may be weak in a spectrum, whose main line would then lie higher.", "binding_energy_eV": {"r²SCAN": 287.15, "RPBE": 286.97, "PBEsol": 286.98}, "shifts": [{"from": "free Hf(NEtMe)4's C bonded to 3 H and N (the mean of 4 such atoms, at 290.79 eV in r²SCAN, which lie from 290.73 to 290.92)", "eV": {"r²SCAN": 1.36, "RPBE": 1.12, "PBEsol": 1.25}, "initial-state_part_in_r²SCAN_eV": 2.01, "final-state_part_in_r²SCAN_eV": -0.65}], "in_r²SCAN": {"bader_charge_without_and_with_the_hole_e": [0.4, -0.82], "species'_gain_of_bader_electrons_with_the_hole": 0.63, "range_of_the_like_atoms'_initial-state_shifts_from_this_one_eV": [-0.18, 0.12], "correction_for_the_hole's_images_already_included_eV": -0.07}}, {"line": "N 1s", "atom": "N5", "which_is": "N in C12H33HfN4 (which has no bond to the surface), bonded to 2 C and Hf", "atoms_like_it_with_itself": 3, "bond_lengths_ang": {"C": [1.45, 1.46], "Hf": [1.99]}, "height_over_the_clean_face's_outermost_heavy_atom_ang": 5.1, "doubt": "With a hole in every cell the work function is under 2 eV, so the species probably draws too many electrons. In one such test, putting the holes twice as far apart cut those by 30%, and the line by 0.11 eV.", "binding_energy_eV": {"r²SCAN": 398.91, "RPBE": 398.95, "PBEsol": 399.01}, "shifts": [{"from": "free Hf(NEtMe)4's N bonded to 2 C and Hf", "eV": {"r²SCAN": 1.16, "RPBE": 1.1, "PBEsol": 1.11}, "initial-state_part_in_r²SCAN_eV": 2.23, "final-state_part_in_r²SCAN_eV": -1.07}], "in_r²SCAN": {"bader_charge_without_and_with_the_hole_e": [-1.29, -1.21], "species'_gain_of_bader_electrons_with_the_hole": 0.37, "range_of_the_like_atoms'_initial-state_shifts_from_this_one_eV": [-0.19, 0.22], "correction_for_the_hole's_images_already_included_eV": -0.18}}, {"line": "C 1s", "atom": "C6", "which_is": "C in C12H33HfN4 (which has no bond to the surface), bonded to 2 H, N and C", "atoms_like_it_with_itself": 1, "bond_lengths_ang": {"H": [1.1, 1.1], "N": [1.46], "C": [1.51]}, "height_over_the_clean_face's_outermost_heavy_atom_ang": 3.9, "doubt": "With a hole in every cell the work function is under 2 eV, so the species probably draws too many electrons. In one such test, putting the holes twice as far apart cut those by 30%, and the line by 0.11 eV.", "binding_energy_eV": {"r²SCAN": 286.0, "RPBE": 286.02, "PBEsol": 285.94}, "shifts": [{"from": "free Hf(NEtMe)4's C bonded to 2 H, N and C", "eV": {"r²SCAN": 0.19, "RPBE": 0.13, "PBEsol": 0.14}, "initial-state_part_in_r²SCAN_eV": 1.62, "final-state_part_in_r²SCAN_eV": -1.43}], "in_r²SCAN": {"bader_charge_without_and_with_the_hole_e": [0.35, -0.75], "species'_gain_of_bader_electrons_with_the_hole": 0.27, "correction_for_the_hole's_images_already_included_eV": -0.12}}, {"line": "C 1s", "atom": "C7", "which_is": "C in C12H33HfN4 (which has no bond to the surface), bonded to 2 H, N and C", "atoms_like_it_with_itself": 3, "bond_lengths_ang": {"H": [1.09, 1.1], "N": [1.5], "C": [1.51]}, "height_over_the_clean_face's_outermost_heavy_atom_ang": 3.8, "doubt": "With a hole in every cell the work function is under 2 eV, so the species probably draws too many electrons. In one such test, putting the holes twice as far apart cut those by 30%, and the line by 0.11 eV.", "binding_energy_eV": {"r²SCAN": 286.67, "RPBE": 286.67, "PBEsol": 286.56}, "shifts": [{"from": "free Hf(NEtMe)4's C bonded to 2 H, N and C", "eV": {"r²SCAN": 0.86, "RPBE": 0.78, "PBEsol": 0.75}, "initial-state_part_in_r²SCAN_eV": 2.3, "final-state_part_in_r²SCAN_eV": -1.44}], "in_r²SCAN": {"bader_charge_without_and_with_the_hole_e": [0.33, -0.78], "species'_gain_of_bader_electrons_with_the_hole": 0.3, "range_of_the_like_atoms'_initial-state_shifts_from_this_one_eV": [-0.29, 0.21], "correction_for_the_hole's_images_already_included_eV": -0.1}}, {"line": "C 1s", "atom": "C8", "which_is": "C in C12H33HfN4 (which has no bond to the surface), bonded to 3 H and C", "atoms_like_it_with_itself": 4, "bond_lengths_ang": {"H": [1.09, 1.09, 1.09], "C": [1.51]}, "height_over_the_clean_face's_outermost_heavy_atom_ang": 3.9, "doubt": "With a hole in every cell the work function is under 2 eV, so the species probably draws too many electrons. In one such test, putting the holes twice as far apart cut those by 30%, and the line by 0.11 eV.", "binding_energy_eV": {"r²SCAN": 285.46, "RPBE": 285.5, "PBEsol": 285.34}, "shifts": [{"from": "free Hf(NEtMe)4's C bonded to 3 H and C", "eV": {"r²SCAN": 0.36, "RPBE": 0.28, "PBEsol": 0.26}, "initial-state_part_in_r²SCAN_eV": 1.84, "final-state_part_in_r²SCAN_eV": -1.48}], "in_r²SCAN": {"bader_charge_without_and_with_the_hole_e": [0.04, -1.12], "species'_gain_of_bader_electrons_with_the_hole": 0.25, "range_of_the_like_atoms'_initial-state_shifts_from_this_one_eV": [-0.06, 0.39], "correction_for_the_hole's_images_already_included_eV": -0.11}}, {"line": "Ru 3d5/2", "atom": "Ru9", "which_is": "surface Ru bonded to 2 H and 9 Ru", "atoms_like_it_with_itself": 3, "bond_lengths_ang": {"H": [1.88, 1.89], "Ru": "2.60 to 2.73"}, "height_over_the_clean_face's_outermost_heavy_atom_ang": 0.0, "binding_energy_eV": {"r²SCAN": 279.72, "RPBE": 279.73, "PBEsol": 279.73}, "shifts": [{"from": "the substrate's own line", "eV": {"r²SCAN": -0.27, "RPBE": -0.26, "PBEsol": -0.26}, "initial-state_part_in_r²SCAN_eV": -0.19, "final-state_part_in_r²SCAN_eV": -0.08}], "in_r²SCAN": {"bader_charge_without_and_with_the_hole_e": [0.1, -0.21], "correction_for_the_hole's_images_already_included_eV": 0.0}}], "agreement_of_the_functionals": {"shifts_whose_sign_they_agree_on": 8, "shifts_whose_sign_they_disagree_on": 0, "other_shifts_within_0.1_eV_of_zero_in_one_or_more": 1, "their_mean_span": "0.10 eV, or 11% of the shifts' mean size"}, "clean_face's_top_atoms'_binding_energies_in_r²SCAN_eV": ["Ru bonded to 3 H and 9 Ru, 0.0 Å deep: 279.77", "Ru bonded to 12 Ru, 2.1 Å deep: 280.10"], "structure": {"about": "In Å, with z along the outward normal. The atoms with lines are numbered, and the rest of the species and the slab's nearest atoms follow.", "cell_ang": [[13.485, 0.0, 0.0], [-6.743, 11.678, 0.0], [0.0, 0.0, 26.0]], "atoms": ["Hf1 0.00 0.00 0.00", "N2 -0.60 -1.96 -1.14", "C3 1.33 2.73 -0.62", "C4 1.73 -0.45 2.62", "N5 -1.54 1.20 0.37", "C6 2.84 0.88 -0.76", "C7 -1.93 -2.59 -0.83", "C8 -3.08 -1.61 -0.81", "Ru9 0.24 -3.67 -4.70", "H -0.63 -1.73 -2.15", "C -3.55 1.30 1.84", "C -2.15 1.82 1.53", "C -2.05 1.67 -0.90", "H -4.22 1.43 0.99", "H -3.52 0.24 2.10", "H -3.98 1.84 2.69", "H -1.50 1.66 2.39", "H -2.20 2.91 1.37", "H -1.48 1.24 -1.74", "H -3.10 1.38 -1.09", "H -1.96 2.76 -1.01", "C -0.97 -1.14 3.77", "C -0.43 -1.57 2.41", "N 0.54 -0.66 1.81", "H -1.40 -0.14 3.72", "H -0.19 -1.14 4.53", "H -1.75 -1.83 4.09", "H 0.00 -2.58 2.49", "H -1.28 -1.66 1.71", "H 1.51 0.07 3.56", "H 2.44 0.17 2.07", "H 2.22 -1.40 2.87", "C 0.44 -3.01 -1.00", "H -3.13 -1.05 -1.75", "H -3.01 -0.90 0.02", "H -4.02 -2.16 -0.72", "H -1.82 -3.10 0.13", "H -2.10 -3.36 -1.59", "H 0.64 -3.19 0.06", "H 1.36 -2.71 -1.50", "H 0.10 -3.94 -1.46", "C 3.01 -0.63 -0.82", "N 1.46 1.28 -0.52", "H 4.05 -0.90 -0.97", "H 2.46 -1.02 -1.68", "H 2.66 -1.12 0.09", "H 3.19 1.31 -1.71", "H 3.48 1.31 0.03", "H 1.64 3.08 -1.61", "H 1.97 3.22 0.13", "H 0.30 3.04 -0.45", "H -1.11 -4.47 -3.65", "H 1.59 -4.47 -3.65", "H -1.09 0.15 -3.65", "H 2.94 2.53 -3.65", "H -2.42 -2.15 -3.67", "H 2.91 -2.16 -3.65", "H -3.81 0.20 -3.64", "H 1.57 0.18 -3.64", "H 4.28 0.18 -3.64", "H -2.46 2.53 -3.65", "H 0.23 2.51 -3.64", "Ru 1.59 -2.93 -6.79", "Ru -1.11 -2.93 -6.79", "Ru -1.08 -1.38 -4.70", "Ru 0.24 -5.26 -6.78", "Ru 1.56 -1.38 -4.70", "Ru 2.92 -3.69 -4.67", "Ru -2.44 -3.70 -4.67", "H 1.58 4.87 -3.63", "Ru 1.58 -6.04 -4.67", "Ru -1.11 -6.04 -4.67", "H -3.80 -4.47 -3.64", "H -5.15 -2.15 -3.63", "Ru 2.94 0.97 -4.67"]}, "run_times": ["the ground state of a slab in VASP, in PBEsol and then RPBE and then r²SCAN (174 atoms): 6,879 s on 16 vCPUs (AMD EPYC).", "a core hole of a slab in VASP, in PBEsol and then RPBE and then r²SCAN, 9 runs (174 atoms): 5,003 to 16,023 s each on 16 vCPUs (AMD EPYC, Intel Xeon)."]}